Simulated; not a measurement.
{"formula": "Ca2Co12As7", "space_group": "P-6", "property": "magnetic moments under pressure", "method": {"name": "r²SCAN, from cells of slightly less and more volume with the shape and atoms relaxed, at 0 K", "program": "dft", "known_error": "In our tests of r²SCAN on three strongly magnetic metals, the net moment's fall with pressure was within 12% of the measured one in two of them, but three times too small in YFe₂, and in 29 crystals whose d ln m/d ln V was 1 or more, another meta-GGA found no magnetic order in half, and typically differed by a factor of two in the rest."}, "notes": ["The remaining notes are on the crystal's structure and ground state.", "r²SCAN puts the magnetic metals Cr, Fe and Co too low in energy beside many of their compounds, so one that has been made can seem unstable, most of all where that element is among its competing phases.", "r²SCAN can give a metal moments that are too large, or that the real one lacks, and can choose the wrong order."], "values": {"log_moment_slope_with_log_volume": 1.65, "hydrostatic_bulk_modulus_GPa": 144}, "structure": {"cell": {"a": 9.273, "c": 3.754}, "sites": [["Ca", "1a", 0, 0, 0], ["Ca", "1d", "1/3", "2/3", 0.5], ["Co", "3j", 0.0915, 0.3871, 0], ["Co", "3j", 0.3899, 0.2123, 0], ["Co", "3k", 0.0476, 0.7605, 0.5], ["Co", "3k", 0.5529, 0.1295, 0.5], ["As", "1e", "2/3", "1/3", 0], ["As", "3j", 0.0797, 0.6315, 0], ["As", "3k", 0.2599, 0.0415, 0.5]], "relaxed_in": "r²SCAN", "starting_structure": "a calculated one from the Alexandria database"}, "ground_state": {"method": "r²SCAN", "program": "dft", "energy_above_hull_meV_per_atom": 44, "magnetic_order": "ferromagnetic"}, "notes_on_the_results": {"notes": ["With 2% less and more volume (steps of 0.02 in ln V), and the shape and atoms relaxed, in the same magnetic order, the pressure changes by +3.06 and −2.72 GPa, which is a bulk modulus of 144 GPa. Each 1% of volume changes a by 0.30% and c by 0.40%.", "The integral of the spin density's size, which is 0.53 μB per atom, changes by −3.03% when squeezed and by +3.56% when stretched, so d ln m/d ln V is 1.65. The net moment changes by −0.139 and +0.134 μB per formula unit."]}, "run_times": {"this_property": ["r²SCAN relaxation in a fixed cell, 5 runs (21 atoms, 351 k-points, spin-polarised): from 88 s (2 steps) to 4.2 min (4 steps) on 16 vCPUs (Intel Xeon), summing to 13 min."]}}